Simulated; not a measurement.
{"formula": "RbAl(SeO4)2", "space_group": "P-3m1", "property": "electronic permittivity and Born charges", "method": {"name": "HSE06 perturbation theory, with the ions held, on the structure from r²SCAN", "program": "dft", "known_error": "In our tests of HSE06 on 19 crystals without moments, the electronic permittivity was typically 2% from the measured one, and at worst 35% too low."}, "notes": ["The indices and the reflectance, at normal incidence, hold well below the gap and above the vibrations, and the polarisability is by Clausius and Mossotti's relation. A single permittivity is a mean over directions, and the single index and the reflectance follow from the mean electronic permittivity. The principal indices are listed lowest first, and the birefringence is their spread.", "Tensors have x along a and y in the plane of a and b, and a Born tensor is that of the atom at its site's listed position, with a row for each direction of the field. An element's sites are numbered in the structure's order.", "The remaining notes are on the crystal's structure and ground state.", "The gap in r²SCAN is typically 20 to 30% too narrow, by our tests."], "caution": "Some of these results are doubtful; see the notes after them.", "values": {"electronic_permittivity": 2.42, "refractive_index": 1.56, "principal_refractive_indices": [1.534, 1.567, 1.567], "birefringence": 0.034, "reflectance_below_the_gap": 0.047, "electronic_polarisability_Å3_per_formula_unit": 14.7, "electronic_permittivity_tensor": [[2.46, 0, 0], [0, 2.46, 0], [0, 0, 2.35]], "born_charges_e": [{"site": "Rb", "mean": 1.24, "tensor": [[1.23, 0, 0], [0, 1.23, 0], [0, 0, 1.27]]}, {"site": "Al", "mean": 3.93, "tensor": [[4.13, 0, 0], [0, 4.13, 0], [0, 0, 3.51]]}, {"site": "Se", "mean": 3.46, "tensor": [[3.57, 0, 0], [0, 3.57, 0], [0, 0, 3.25]]}, {"site": "O1", "mean": -1.13, "tensor": [[-0.94, 0, 0], [0, -0.94, 0], [0, 0, -1.51]]}, {"site": "O2", "mean": -1.64, "tensor": [[-2.18, 0.72, 0.68], [0.72, -1.36, -0.39], [0.59, -0.34, -1.38]]}]}, "structure": {"cell": {"a": 5.254, "c": 7.998}, "sites": [["Rb", "1a", 0, 0, 0], ["Al", "1b", 0, 0, 0.5], ["Se", "2d", "1/3", "2/3", 0.2901], ["O", "2d", "1/3", "2/3", 0.0888], ["O", "6i", 0.1629, 0.8371, 0.3555]], "relaxed_in": "r²SCAN", "starting_structure": "a calculated one from the Materials Cloud three-dimensional crystals database, as copied in the data set Massive Atomic Diversity"}, "ground_state": {"method": "r²SCAN", "program": "dft", "energy_above_hull_meV_per_atom": 62, "magnetic_order": "none"}, "notes_on_the_results": {"notes": ["The structure's stability wasn't tested in HSE06. In r²SCAN a vibration at Γ is imaginary, at 150i cm⁻¹.", "The remaining notes are on the crystal's structure and ground state.", "The crystal lies 62 meV per atom above another structure of this formula, one from Alexandria in space group P-3."]}, "run_times": {"this_property": ["HSE06 single point (12 atoms, 18 k-points): 9 s on 16 vCPUs (AMD EPYC).", "HSE06 DFPT permittivity and Born charges with their ground state (12 atoms, 18 k-points, further k-points of its own for the field's response): 39 s on 16 vCPUs (AMD EPYC).", "Together these used 13 vCPU-minutes."]}}